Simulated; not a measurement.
{"formula": "Rb2PdI2Cl4", "space_group": "I4/mmm", "property": "band gap", "method": {"name": "HSE06, without phonons or spin–orbit coupling, but for the values that name the coupling", "program": "dft", "known_error": "We have no test on such crystals, and in our tests on nine compounds of Pd, Pt or Ir without moments, none an oxide, fluoride or chloride, HSE06 missed the measured gap by 0.3 eV on average, either way."}, "notes": ["The change that spin–orbit coupling makes to the gap is from HSE06 made self-consistent with it.", "Coordinates of k are in the reciprocal axes of the conventional cell."], "values": {"band_gap_eV": 1.34, "gap_type": "indirect", "valence_top_at": "Γ", "conduction_bottom_at": "zone-boundary point k = (0, 0, 1)", "least_direct_gap_eV": 1.57, "least_direct_gap_at": "zone-boundary point k = (0.5, 0.5, 0)", "band_gap_with_spin_orbit_eV": 1.1, "least_direct_gap_with_spin_orbit_eV": 1.44}, "structure": {"cell": {"a": 7.926, "c": 8.731}, "sites": [["Rb", "4d", 0, 0.5, 0.25], ["Pd", "2a", 0, 0, 0], ["I", "4e", 0, 0, 0.337], ["Cl", "8h", 0.2063, 0.2063, 0]], "relaxed_in": "r²SCAN+rVV10", "starting_structure": "a calculated one from the Open Quantum Materials Database"}, "ground_state": {"method": "r²SCAN+rVV10", "program": "dft", "energy_above_hull_meV_per_atom": 4, "band_gap_eV": 0.72, "band_gap_with_spin_orbit_eV": 0.5, "magnetic_order": "none"}, "run_times": {"this_property": ["HSE06 single point with band energies (9 atoms, 75 k-points, bands at 4 k-points): 33 s on 16 vCPUs (Intel Xeon).", "HSE06 single point (9 atoms, 16 k-points): 6 s on 16 vCPUs (Intel Xeon).", "HSE06+SOC single point (9 atoms, 16 k-points): 43 s on 16 vCPUs (Intel Xeon).", "Together these used 22 vCPU-minutes."]}}